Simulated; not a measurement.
{"formula": "CaSnO3", "space_group": "Pnma", "property": "point defect", "of": {"defect": "O vacancy", "site": ["O", "8d", 0.2013, 0.5543, 0.6979]}, "method": {"name": "DD-RSH-CAM supercell at one k-point, with the atoms held where r²SCAN left them after a search in PBEsol, and corrected for its size", "program": "VASP 6.6.1, with our DFT code for the band gap and the permittivities, and pydefect 0.10.1 for the correction", "known_error": "Seven anion vacancies' levels were 0.2 eV from measured ones on average."}, "notes": ["Charges from +2 to −2 were calculated, in a supercell of 80 atoms whose images lie 11.0 Å apart. There, at one mean-value k-point, away from Γ, VASP relaxed twelve defect structures with PBEsol, and then, with r²SCAN, the best at each charge that the defect held. A relaxation stops, often at its first step in the second functional, once it is predicted to gain under 4 meV more in the first or 8 meV in the second, and that gain is counted. One that runs out of steps may have up to 50 meV left. The size correction (after Kumagai and Oba) uses a static permittivity of 14 to 21 by axis. Of two sites it is on the one that is lowest at a charge of +2, by 0.02 eV in PBEsol. Its other charges were started only there, and on another site its levels may differ.", "The remaining notes are on the crystal's structure and ground state.", "The gap in r²SCAN is typically 20 to 30% too narrow, by our tests."], "caution": "Some of these results are doubtful; see the notes after them.", "structure": {"cell": {"a": 5.684, "b": 7.894, "c": 5.513}, "sites": [["Ca", "4c", 0.0533, 0.25, 0.4859], ["Sn", "4a", 0, 0, 0], ["O", "4c", 0.4614, 0.25, 0.6036], ["O", "8d", 0.2013, 0.5543, 0.6979]], "relaxed_in": "r²SCAN", "starting_structure": "a measured one from the Crystallography Open Database"}, "values": {"host_band_gap_eV": 5.49, "stable_charges": [2, 1, 0], "transition_levels": [{"charges": "+2/+1", "above_valence_band_eV": 3.94, "below_conduction_band_eV": 1.55}, {"charges": "+1/0", "above_valence_band_eV": 4.06, "below_conduction_band_eV": 1.43}]}, "ground_state": {"method": "r²SCAN", "program": "our DFT code", "energy_above_hull_meV_per_atom": 0, "magnetic_order": "none"}, "notes_on_the_results": {"notes": ["VASP then ran DD-RSH-CAM on five of the defect's structures and on the perfect cell, with the atoms held. Those are the states that were stable in r²SCAN or might become so, and the hybrid hasn't tested any other charge. The valence-band top is the perfect cell's highest level, moved by r²SCAN's step from its k-point to the true top, and the gap of 5.5 eV is DD-RSH-CAM's by our DFT code. These values leave out spin–orbit coupling, which hardly changes the ground state's gap. DD-RSH-CAM's share of exact exchange falls from 100% at short range to 25% at long range, which is the inverse of the crystal's electronic permittivity, and is half way between at 0.3 Å.", "As the Fermi level rises through the gap, the defect's charge goes from +2 to +1, then 0. (+2/+1) lies 3.94 eV above the valence-band top and 1.55 eV below the conduction-band bottom. (+1/0) lies 4.06 eV above the valence-band top and 1.43 eV below the conduction-band bottom. No negative state was found to be stable in the gap (though the crossing (0/−1) lies only 0.06 eV inside the conduction band).", "Counting from the valence-band top, the study from r²SCAN's energies, in HSE06's gap of 4.2 eV, has (+2/+1) at 2.86 eV; (+1/0) at 2.99 eV. That puts (+2/+1) 1.32 eV and (+1/0) 1.20 eV below HSE06's conduction-band bottom.", "At a charge of +2, its 2 nearest Sn (at first 2.06 Å away) move about 0.2 Å outwards, and its nearest Ca (at first 2.35 Å away) moves about 0.15 Å outwards. At a charge of +1, with one unpaired electron and 65% of the atoms' spin on two Sn and five O, its 2 nearest Sn (at first 2.06 Å away) move about 0.05 Å outwards, and its nearest Ca (at first 2.35 Å away) moves about 0.1 Å outwards. At a charge of 0, its 2 nearest Sn (at first 2.06 Å away) move about 0.15 Å inwards, and its nearest Ca (at first 2.35 Å away) moves about 0.1 Å outwards.", "At a charge of +2, DD-RSH-CAM leaves a force of 0.8 eV/Å, net of any in the perfect cell, on an atom, so that state might gain up to some tenths of an eV by relaxing.", "The charge +1 is stable by only 0.06 eV, which is within this method's error, so it may not be stable at all. In our tests on nine oxides of Zn, Cd or main-group metals, DD-RSH-CAM's gap was always wider than the measured one, by 0.7 eV on average. So this gap may be too wide, and levels may lie nearer one edge or both than is given."]}, "run_times": {"this_property": ["Our DFT code, r²SCAN DFPT permittivity and Born charges with their ground state (20 atoms, 36 k-points, further k-points of its own for the field's response): 19 s on 16 vCPUs (AMD EPYC).", "Our DFT code, RPA@r²SCAN dielectric matrix at one q-point with its ground state (20 atoms, 2 k-points, 1,032 empty bands, 150 eV screening cutoff): 15 s on 16 vCPUs (AMD EPYC).", "Our DFT code, DD-RSH-CAM single point (20 atoms, 24 k-points): 42 s on 16 vCPUs (AMD EPYC).", "Our DFT code, DD-RSH-CAM's screened stand-in single point with band energies (20 atoms, 24 k-points, bands at 3 k-points): 63 s on 16 vCPUs (AMD EPYC).", "Our DFT code, r²SCAN single point (20 atoms, 36 k-points): 11 s on 4 vCPUs (AMD EPYC).", "Our DFT code, HSE06 single point with band energies (20 atoms, 24 k-points, bands at 3 k-points): 56 s on 16 vCPUs (AMD EPYC).", "Our DFT code, r²SCAN single point with band energies (20 atoms, 90 k-points, bands at 4 k-points): 15 s on 4 vCPUs (AMD EPYC).", "Our DFT code, r²SCAN DFPT Γ-point phonons, permittivity and Born charges with their ground state (20 atoms, 36 k-points, further k-points of its own for the field's response): 36 s on 16 vCPUs (AMD EPYC).", "pydefect, finite-size charge corrections, 18 runs: 1 to 3 s each on 4 vCPUs, summing to 37 s.", "Its runs, timed or not, include those on the perfect crystal, and the semilocal search for the defect's structures."]}}